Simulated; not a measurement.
{"series": "Selective deposition: a layer of each inhibitor on Si(100)-(2×1), with one NH₂ and one H on each dimer, and every NH₂ on the same side of the row", "what_changes": "the inhibitor", "about": "These values are gathered from the members' own records, and the series may have further members that aren't given here. A pair of members is compared in the methods that have both. The methods disagree on it if two put it in opposite orders, each by more than any stated margin, and it's otherwise too close to tell if one is within that margin. Signs are counted likewise. A percentage is null where the mean size is within the margin. Agreement between methods doesn't show that they're right.", "quantities": [{"quantity": "the energy of adding the first molecule, in eV", "methods_and_checks": ["Plane-wave PAW DFT on slabs in the DFT code, with no zero-point terms. Learned potentials proposed the packings, r²SCAN+rVV10 relaxed them, and any other method is a single point on those. Each energy is that of its own equation, and the full layer is by our own criterion. A lower packing may exist. This method's transition states missed our check against measurements: r²SCAN+rVV10 put 18 of 19, mostly of small molecules on silicon and metals, lower against the gas than experiments do, and was off by 0.38 eV on average (76% of their mean size, or 3.7 decades in a rate at 250 °C), and rev-vdW-DF2 by 0.30 eV (59%). A second check judged r²SCAN+rVV10's mean errors by pass marks that we fixed beforehand. Its measurements are mostly of small molecules, and its desorptions mostly of weakly bound ones, near 200 K. The 55 free-energy barriers to desorption from metals were 22% off, mostly too high, which passes, but is no better than guessing one value for all (rev-vdW-DF2 was 30% off, mostly too low, and misses). Without Au and Ag r²SCAN+rVV10's error is 32%, which would miss. The 31 on bare oxides and graphite were 18% off, which passes (rev-vdW-DF2 was 29% off, and misses). The 20 prefactors of desorption were 1.5 decades off, mostly too high, which only just passes, but is no better than guessing one value for all. The 16 free-energy barriers to a first reaction on metals were 26% off, mostly too low, which misses (rev-vdW-DF2 was 26% off, mostly too low, and misses). The 14 free-energy barriers to a layer's decomposition on metals were 51% off, mostly too high, which misses, and is no better than guessing one value for all (rev-vdW-DF2 was 50% off, and misses). The worst was four times too high, in a perfect layer that left its fragments no free site, and 3 more layers gave no value. The 10 chances that a precursor reacts at a collision were 4.2 decades off, too high in 8, which misses, and is no better than guessing one value for all (rev-vdW-DF2 was 4.0 decades off, too high in 8, and misses). About half of those references are our estimates from the dose that saturates a face, whereas the calculation is for its best site. The 12 chances that H₂ or CH₄ reacts at a collision with a metal were 1.6 decades off, too high in 12, which passes (rev-vdW-DF2 was 1.0 decades off, too high in 10, and passes). The 43 full layers' densities were 27% off, which misses. On metals the outcome was right for 42 of 43 molecules that react on heating, and 18 of 27 that leave whole, which misses. Another 5 of its slowest cases hadn't ended. No rate was checked for a precursor of Mo, Ru or Hf, on a native oxide, or for any precursor on a layer. These are calculated steps on ideal slabs, and no forecast of whether or where a film grows, even where the methods agree. A rule that we built on such steps called 22 of 50 published cases of selective deposition rightly (44%), where always saying “no selectivity” gets 25."], "members": [{"member": "BuSH [butanethiol]", "note": "BuSH + NH₂* → C₄H₉S* + NH₃, up to 3.4 per nm². Its own record lists a doubt.", "r²SCAN+rVV10": -0.64, "rev-vdW-DF2": -0.66, "optB88-vdW": -0.74, "HSE06-D3(BJ)": -0.77, "ωB97M-V": -0.68}, {"member": "aniline", "note": "aniline → C₆H₆N* + H*, up to 2.5 per nm². Each opens a bond of the face's. Its own record lists a doubt.", "r²SCAN+rVV10": -0.72, "rev-vdW-DF2": -0.64, "optB88-vdW": -0.85, "HSE06-D3(BJ)": -0.74, "ωB97M-V": -0.87}], "agreement": {"margin": 0.03, "all methods": {"on_each_member's_sign": {"agree": 2, "disagree": 0}, "on_each_pair's_order": {"agree": 0, "disagree": 0, "too_close_to_tell": 1}}, "rev-vdW-DF2 against r²SCAN+rVV10": {"on_each_member's_sign": {"agree": 2, "disagree": 0}, "on_each_pair's_order": {"agree": 0, "disagree": 0, "too_close_to_tell": 1}, "mean_difference": 0.03, "mean_absolute_difference_as_percent_of_the_mean_size": 7.4, "mean_absolute_difference_in_changes_between_members_as_percent_of_their_mean_size": 125.0}, "optB88-vdW against r²SCAN+rVV10": {"on_each_member's_sign": {"agree": 2, "disagree": 0}, "on_each_pair's_order": {"agree": 1, "disagree": 0}, "mean_difference": -0.115, "mean_absolute_difference_as_percent_of_the_mean_size": 16.9, "mean_absolute_difference_in_changes_between_members_as_percent_of_their_mean_size": 37.5}, "HSE06-D3(BJ) against r²SCAN+rVV10": {"on_each_member's_sign": {"agree": 2, "disagree": 0}, "on_each_pair's_order": {"agree": 0, "disagree": 0, "too_close_to_tell": 1}, "mean_difference": -0.075, "mean_absolute_difference_as_percent_of_the_mean_size": 11.0, "mean_absolute_difference_in_changes_between_members_as_percent_of_their_mean_size": 137.5}, "ωB97M-V against r²SCAN+rVV10": {"on_each_member's_sign": {"agree": 2, "disagree": 0}, "on_each_pair's_order": {"agree": 1, "disagree": 0}, "mean_difference": -0.095, "mean_absolute_difference_as_percent_of_the_mean_size": 14.0, "mean_absolute_difference_in_changes_between_members_as_percent_of_their_mean_size": 137.5}}}, {"quantity": "the mean energy of adding a molecule, up to the full layer, in eV", "methods_and_checks": ["Plane-wave PAW DFT on slabs in the DFT code, with no zero-point terms. Learned potentials proposed the packings, r²SCAN+rVV10 relaxed them, and any other method is a single point on those. Each energy is that of its own equation, and the full layer is by our own criterion. A lower packing may exist. This method's transition states missed our check against measurements: r²SCAN+rVV10 put 18 of 19, mostly of small molecules on silicon and metals, lower against the gas than experiments do, and was off by 0.38 eV on average (76% of their mean size, or 3.7 decades in a rate at 250 °C), and rev-vdW-DF2 by 0.30 eV (59%). A second check judged r²SCAN+rVV10's mean errors by pass marks that we fixed beforehand. Its measurements are mostly of small molecules, and its desorptions mostly of weakly bound ones, near 200 K. The 55 free-energy barriers to desorption from metals were 22% off, mostly too high, which passes, but is no better than guessing one value for all (rev-vdW-DF2 was 30% off, mostly too low, and misses). Without Au and Ag r²SCAN+rVV10's error is 32%, which would miss. The 31 on bare oxides and graphite were 18% off, which passes (rev-vdW-DF2 was 29% off, and misses). The 20 prefactors of desorption were 1.5 decades off, mostly too high, which only just passes, but is no better than guessing one value for all. The 16 free-energy barriers to a first reaction on metals were 26% off, mostly too low, which misses (rev-vdW-DF2 was 26% off, mostly too low, and misses). The 14 free-energy barriers to a layer's decomposition on metals were 51% off, mostly too high, which misses, and is no better than guessing one value for all (rev-vdW-DF2 was 50% off, and misses). The worst was four times too high, in a perfect layer that left its fragments no free site, and 3 more layers gave no value. The 10 chances that a precursor reacts at a collision were 4.2 decades off, too high in 8, which misses, and is no better than guessing one value for all (rev-vdW-DF2 was 4.0 decades off, too high in 8, and misses). About half of those references are our estimates from the dose that saturates a face, whereas the calculation is for its best site. The 12 chances that H₂ or CH₄ reacts at a collision with a metal were 1.6 decades off, too high in 12, which passes (rev-vdW-DF2 was 1.0 decades off, too high in 10, and passes). The 43 full layers' densities were 27% off, which misses. On metals the outcome was right for 42 of 43 molecules that react on heating, and 18 of 27 that leave whole, which misses. Another 5 of its slowest cases hadn't ended. No rate was checked for a precursor of Mo, Ru or Hf, on a native oxide, or for any precursor on a layer. These are calculated steps on ideal slabs, and no forecast of whether or where a film grows, even where the methods agree. A rule that we built on such steps called 22 of 50 published cases of selective deposition rightly (44%), where always saying “no selectivity” gets 25."], "members": [{"member": "BuSH [butanethiol]", "note": "BuSH + NH₂* → C₄H₉S* + NH₃, up to 3.4 per nm². Its own record lists a doubt.", "r²SCAN+rVV10": -0.59, "rev-vdW-DF2": -0.59, "optB88-vdW": -0.7, "HSE06-D3(BJ)": -0.71, "ωB97M-V": -0.65}, {"member": "aniline", "note": "aniline → C₆H₆N* + H*, up to 2.5 per nm². Each opens a bond of the face's. Its own record lists a doubt.", "r²SCAN+rVV10": -0.73, "rev-vdW-DF2": -0.64, "optB88-vdW": -0.87, "HSE06-D3(BJ)": -0.77, "ωB97M-V": -0.91}], "agreement": {"margin": 0.03, "all methods": {"on_each_member's_sign": {"agree": 2, "disagree": 0}, "on_each_pair's_order": {"agree": 1, "disagree": 0}}, "rev-vdW-DF2 against r²SCAN+rVV10": {"on_each_member's_sign": {"agree": 2, "disagree": 0}, "on_each_pair's_order": {"agree": 1, "disagree": 0}, "mean_difference": 0.045, "mean_absolute_difference_as_percent_of_the_mean_size": 6.8, "mean_absolute_difference_in_changes_between_members_as_percent_of_their_mean_size": 64.3}, "optB88-vdW against r²SCAN+rVV10": {"on_each_member's_sign": {"agree": 2, "disagree": 0}, "on_each_pair's_order": {"agree": 1, "disagree": 0}, "mean_difference": -0.125, "mean_absolute_difference_as_percent_of_the_mean_size": 18.9, "mean_absolute_difference_in_changes_between_members_as_percent_of_their_mean_size": 21.4}, "HSE06-D3(BJ) against r²SCAN+rVV10": {"on_each_member's_sign": {"agree": 2, "disagree": 0}, "on_each_pair's_order": {"agree": 1, "disagree": 0}, "mean_difference": -0.08, "mean_absolute_difference_as_percent_of_the_mean_size": 12.1, "mean_absolute_difference_in_changes_between_members_as_percent_of_their_mean_size": 57.1}, "ωB97M-V against r²SCAN+rVV10": {"on_each_member's_sign": {"agree": 2, "disagree": 0}, "on_each_pair's_order": {"agree": 1, "disagree": 0}, "mean_difference": -0.12, "mean_absolute_difference_as_percent_of_the_mean_size": 18.2, "mean_absolute_difference_in_changes_between_members_as_percent_of_their_mean_size": 85.7}}}]}